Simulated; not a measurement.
{"formula": "Y4Mg3Cu", "space_group": "P4/mmm", "property": "electric field gradients and quadrupole couplings", "method": {"name": "r²SCAN", "program": "dft", "known_error": "In our tests on 74 crystals, none a known magnet or with a U, 83 quadrupole couplings lay typically 10% from the measured ones, but small ones can be far off, and in four salts with nearly degenerate d orbitals Fe's Mössbauer splittings were mostly 1.6 to 3 times too large."}, "notes": ["The gradients are for atoms at rest. Vzz is the tensor's principal value of largest size. A coupling is the size of eQVzz/h, for the isotope's tabulated quadrupole moment Q (Stone, IAEA, INDC(NDS)-0833, 2021). A site's number counts its element's sites in the structure's order.", "The gradients are those of the magnetic state, whose order, uneven filling of the orbitals or slight distortion can give a site a gradient or an asymmetry that the structure's symmetry forbids. Where it makes a site's atoms differ, the largest is given. An NQR line leaves out the hyperfine field of that order, which would split it."], "caution": "Some of these results are doubtful; see the notes after them.", "structure": {"cell": {"a": 3.639, "c": 15.637}, "sites": [["Y", "2g", 0, 0, 0.1308], ["Y", "2g", 0, 0, 0.3952], ["Mg", "1c", 0.5, 0.5, 0], ["Mg", "2h", 0.5, 0.5, 0.2599], ["Cu", "1d", 0.5, 0.5, 0.5]], "relaxed_in": "r²SCAN", "starting_structure": "a calculated one from the Alexandria database"}, "values": {"sites": {"Y1": {"Vzz_1e21_V_per_m2": -0.21, "asymmetry": 0.0}, "Y2": {"Vzz_1e21_V_per_m2": 1.57, "asymmetry": 0.0}, "Mg1": {"Vzz_1e21_V_per_m2": 0.03}, "Mg2": {"Vzz_1e21_V_per_m2": -0.05, "asymmetry": 0.0, "isotope": "25Mg", "quadrupole_coupling_size_MHz": 0.251, "highest_NQR_line_MHz": 0.075}, "Cu": {"Vzz_1e21_V_per_m2": -0.81, "asymmetry": 0.0, "Vzz_axis": "along c", "isotope": "63Cu", "quadrupole_coupling_size_MHz": 4.32, "highest_NQR_line_MHz": 2.16}}}, "ground_state": {"method": "r²SCAN", "program": "dft", "energy_above_hull_meV_per_atom": 23, "magnetic_order": "antiferromagnetic", "kind_of_order_is_decided_in_this_method": false}, "notes_on_the_results": {"notes": ["By Löwdin's projections, Cu's d orbitals hold 9.70 electrons, and dxy + dx²−y² − (dxz + dyz)/2 − dz² is 0.00, with z along the axis of Vzz. These counts move charge from anions to cations, so they compare only between sites with like neighbours, and to about 0.03 electron. A positive imbalance makes Vzz more positive, but uneven p orbitals, which aren't counted, often outweigh it.", "At Y1, Y2, Mg1 and Mg2, a coarser mesh of k-points may change the gradient by up to a quarter, or by 0.04 × 10²¹ V/m² where it is small.", "At Mg1 the asymmetry comes out as 0.00, and 25Mg's coupling and highest NQR line as 0.161 and 0.048 MHz. Only Vzz is given as a value, and it shows only that the gradient is near zero, since in a metal so small a one may be mostly the k-mesh's noise.", "The remaining notes are on the crystal's structure and ground state.", "The magnetic order is undecided, since the lowest states are too close to rank with confidence. Only some starts reach its moments, and DFT often gives such a metal moments that the real one lacks, so this one's may not be real."]}, "run_times": {"this_property": ["r²SCAN single point with electric field gradients, 2 runs (8 atoms, spin-polarised): 66 s (900 k-points) and 2.2 min (1,936 k-points) on 16 vCPUs (AMD EPYC).", "r²SCAN single point (8 atoms, 484 k-points, spin-polarised): 2.3 min on 4 vCPUs (AMD EPYC).", "Together these used 62 vCPU-minutes."]}}